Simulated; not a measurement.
{"material": "AlN with Mg on 12.5% of the cation sites and Hf on 12.5% of the cation sites, with the dopants confined to every second basal plane, stress-free", "series": ["AlN with 6 Mg on cation sites and 6 Hf on cation sites, in a cell of 48 formula units, stress-free: the dopants' arrangement changes", "AlN with n Mg on cation sites and n Hf on cation sites, in a cell of 48 formula units, with the dopants confined to every second basal plane, stress-free: the number n changes"], "method": "Plane-wave PAW DFT in our DFT code, with static nuclei, in a neutral periodic cell of 48 formula units, Al36Mg6Hf6N48. Structures were searched with the learned potential PET-MAD, which also proposed the steps, and relaxed on r²SCAN+rVV10's forces at the k-point (¼, ¼, ¼). Values in r²SCAN, PBEsol and LDA are each relaxed again in that functional, on its own lattice, and HSE06's are single points on the r²SCAN+rVV10 structures. Energies, gaps and charges are taken on four k-points that include Γ, after a search for lower electronic states, which also tries spin in the main method, and in the others if the gap is narrow. A gap is between the last filled and the first empty level there, a defect's included. The smooth cutoff is centred at 570 eV, or 510 eV in HSE06. The cell's size and c/a are free, and it keeps its hexagonal shape. Coordinations are Hoppe's effective ones, with their weighted bond lengths. The dopants' and vacancies' sites aren't searched again in the reversed state, so it can differ in energy. Uniform reversal is a climbing elastic band on which the columns of atoms along c are held in step. The atoms are otherwise free. A barrier is its top over the starting state. That top wasn't tested for a second unstable direction, so a lower way may lie beside it. The polarisation is half the charge that a reversal moves along c, by Berry phases. Those phases, and the images' and the reversed state's energies, are at (¼, ¼, ¼). The steepest slope is the field along c at which the band's own path would run downhill throughout. Nothing is relaxed in a field, so it only estimates the intrinsic coercive field. Real films switch by nuclei and moving walls, at lower fields. The free path holds no atoms, and its barrier depends on the cell's size. It was searched with PET-MAD, on which its way between the saddles rests. The other methods have only the saddle that is highest in the main one.", "known_errors": ["The checks against measurements give mean differences, for r²SCAN+rVV10 unless another method is named. Our marks were set beforehand. A value's is in brackets, and changes between compositions or stresses have to be within 50% of their size, with 80% going the right way.", "The polarisation, against the remanent one of AlScN, AlBN, AlYN, AlGdN, GaScN and ZnMgO films: 7% off on 15 values (mark 10%); the changes are 37% off; 6 of 6 go the right way. This met our marks.", "The steepest slope of a uniform reversal's energy against its polarisation, in stress-free cells, against alloy films' coercive fields: 4.0 times as large on 9 values (mark 50%). This missed our marks. In clamped AlScN it's 6 times. Films switch by nuclei and moving walls.", "That slope's relative changes, against those of coercive fields: the changes are 39% off; 12 of 14 go the right way. This met our marks.", "Barriers have no measured values. Other dopants weren't checked, nor the effects of vacancies.", "VASP's r²SCAN+rVV10 differs by 1% on 6 barriers (of 228 meV per formula unit on average).", "In undoped crystals, on 24 barriers (of 409 meV per formula unit on average), the differences from the RPA are 3% for r²SCAN+rVV10, 4% for r²SCAN, 8% for PBEsol, 4% for LDA and 2% for HSE06.", "The free path is searched twice, the second time harder, and the lower sound one is kept. ", "Our DFT code warns that the Berry phases' mesh is coarse, but 2×2×4 k-points changed 7 polarisations by 0.2% at most.", "Another quasi-random arrangement of the dopants changed 12 uniform barriers by 4% on average, and 19 meV per formula unit at most."], "starting_state": {"r²SCAN+rVV10": {"a_A": 3.194, "c_A": 5.058, "c_over_a": 1.584, "mean_u": 0.3845, "least_and_most_buckling_of_a_column_A": [0.4, 0.65], "volume_per_cation_site_A3": 22.34, "by_element": {"Al": {"coordination": 3.9, "bond_A": 1.904, "bader_charge_e": 2.49}, "Mg": {"coordination": 3.9, "bond_A": 2.025, "bader_charge_e": 1.69}, "Hf": {"coordination": 3.9, "bond_A": 2.028, "bader_charge_e": 2.32}, "N": {"coordination": 3.9, "bond_A": 1.929, "bader_charge_e": -2.37}}}, "gap_eV": {"r²SCAN+rVV10": 2.89, "HSE06": 3.68}}, "uniform_reversal": {"by the layered hexagonal structure": {"motion": "Each buckled layer flattens, and buckles the other way.", "barrier_meV_per_formula_unit": {"r²SCAN+rVV10": 142.5, "r²SCAN": 151.8, "PBEsol": 113.7, "LDA": 110.7, "HSE06": 139.9}, "polarisation_uC_per_cm2": {"r²SCAN+rVV10": 124.0, "r²SCAN": 123.8, "PBEsol": 122.8, "LDA": 124.6}, "steepest_slope_as_a_field_there_and_back_MV_per_cm": {"r²SCAN+rVV10": [22.3, 22.3], "r²SCAN": [23.7, 23.2], "PBEsol": [18.7, 18.6], "LDA": [18.7, 18.7]}, "reversed_state's_energy_meV_per_formula_unit": {"r²SCAN+rVV10": 0.0, "r²SCAN": 0.0, "PBEsol": -0.1, "LDA": -0.1}, "r²SCAN+rVV10": {"anions'_mean_travel_against_the_cations_A": 1.168, "effective_charge_of_an_anion_over_that_travel_e": -2.96, "images": {"charge_switched_uC_per_cm2": [0.0, 7.8, 18.7, 34.8, 57.6, 88.3, 125.9, 159.7, 190.4, 213.2, 229.3, 240.2, 247.9], "energy_meV_per_formula_unit": [0.0, 13.0, 46.4, 91.2, 128.8, 142.0, 138.3, 142.1, 128.7, 91.0, 46.3, 13.0, 0.0], "largest_force_left_eV_per_A": 0.04}}, "top": {"r²SCAN+rVV10": {"a_A": 3.361, "c_A": 4.347, "c_over_a": 1.293, "mean_u": 0.5309, "least_and_most_buckling_of_a_column_A": [-0.15, -0.09], "volume_per_cation_site_A3": 21.26, "by_element": {"Al": {"coordination": 4.3, "bond_A": 1.952, "bader_charge_e": 2.51}, "Mg": {"coordination": 4.4, "bond_A": 2.033, "bader_charge_e": 1.7}, "Hf": {"coordination": 4.7, "bond_A": 2.058, "bader_charge_e": 2.36}, "N": {"coordination": 4.3, "bond_A": 1.975, "bader_charge_e": -2.39}}}, "gap_eV": {"r²SCAN+rVV10": 2.07, "HSE06": 2.83}}}}, "lowest_free_path_found": {"search": "PET-MAD relaxed 10 paths, towards 1 reversed state. The one that was kept, by its r²SCAN+rVV10 top, began as the route by the layered hexagonal structure, taken by single columns. It has 21 high summits in PET-MAD, of which r²SCAN+rVV10 refined 3.", "barrier_meV_per_formula_unit": {"r²SCAN+rVV10": 76.3, "r²SCAN": 72.9, "PBEsol": 73.8, "LDA": 76.6, "HSE06": 72.2}, "r²SCAN+rVV10": {"barrier_eV_per_cell": 3.66, "barrier_over_the_lowest_uniform_one": 0.54, "columns_at_the_top": {"under a fifth of the way": 10, "on their way": 1, "over four fifths of the way": 13}}, "top": {"r²SCAN+rVV10": {"a_A": 3.203, "c_A": 5.118, "c_over_a": 1.598, "mean_u": 0.5174, "least_and_most_buckling_of_a_column_A": [-0.69, 0.68], "volume_per_cation_site_A3": 22.73, "by_element": {"Al": {"coordination": 3.9, "bond_A": 1.901, "bader_charge_e": 2.49}, "Mg": {"coordination": 3.8, "bond_A": 2.013, "bader_charge_e": 1.69}, "Hf": {"coordination": 4.0, "bond_A": 2.029, "bader_charge_e": 2.33}, "N": {"coordination": 3.8, "bond_A": 1.925, "bader_charge_e": -2.37}}}, "gap_eV": {"r²SCAN+rVV10": 2.96, "HSE06": 3.7}}}, "changes": {"from": "AlN with Mg on 12.5% of the cation sites and Hf on 12.5% of the cation sites, stress-free", "the barrier to uniform reversal by the layered hexagonal structure, in meV per formula unit": {"r²SCAN+rVV10": 26.1, "r²SCAN": 26.4, "PBEsol": 23.9, "LDA": 24.9, "HSE06": 24.8, "methods_agree_on_the_sign": "yes"}, "the barrier on the lowest free path found, in meV per formula unit": {"r²SCAN+rVV10": 10.1, "r²SCAN": 9.5, "PBEsol": 10.7, "LDA": 10.8, "HSE06": 9.6, "methods_agree_on_the_sign": "yes"}, "the polarisation that reverses by the layered hexagonal structure, in μC/cm²": {"r²SCAN+rVV10": 5.3, "r²SCAN": 4.8, "PBEsol": 5.4, "LDA": 5.9, "methods_agree_on_the_sign": "yes"}}, "r²SCAN+rVV10_structure_at_the_top_by_the_layered_hexagonal_structure": {"cell_A": [[10.082, 0.0, 0.0], [0.0, 11.641, 0.0], [0.0, 0.0, 8.693]], "fractional_positions": {"Al": "0.9926 0.0099 0.9628; 0.1598 0.2478 0.9623; 0.9960 0.1697 0.2159; 0.1578 0.4128 0.1926; 0.9886 0.0058 0.4637; 0.1578 0.2502 0.4643; 0.9986 0.1681 0.7105; 0.1587 0.4128 0.7326; 0.9892 0.6578 0.2061; 0.1625 0.9314 0.2289; 0.9928 0.4919 0.4665; 0.9891 0.6588 0.7188; 0.1632 0.9293 0.6979; 0.3330 0.1798 0.2297; 0.5084 0.4142 0.1929; 0.5107 0.2503 0.4654; 0.3341 0.1782 0.6969; 0.5060 0.4134 0.7324; 0.3323 0.6582 0.2019; 0.5056 0.9286 0.2262; 0.3322 0.6605 0.7240; 0.5053 0.9257 0.7010; 0.8337 0.2492 0.9597; 0.6701 0.1687 0.1998; 0.8324 0.4106 0.2104; 0.6777 0.0064 0.4658; 0.8306 0.2482 0.4672; 0.6674 0.1670 0.7252; 0.8349 0.4117 0.7152; 0.6736 0.4923 0.9583; 0.6792 0.6560 0.2106; 0.8343 0.9181 0.2029; 0.6742 0.4914 0.4683; 0.8344 0.7530 0.4661; 0.6798 0.6587 0.7149; 0.8338 0.9168 0.7221", "Mg": "0.9922 0.4930 0.9611; 0.5027 0.2507 0.9630; 0.3352 0.0118 0.4614; 0.3318 0.4898 0.9608; 0.6749 0.0037 0.9621; 0.8342 0.7529 0.9616", "Hf": "0.1576 0.7582 0.9640; 0.1576 0.7499 0.4630; 0.3322 0.0121 0.9689; 0.5093 0.7488 0.9644; 0.3325 0.4831 0.4700; 0.5087 0.7474 0.4625", "N": "0.9956 0.0045 0.2328; 0.1600 0.2524 0.2329; 0.9962 0.1668 0.4790; 0.1521 0.4093 0.4890; 0.0007 0.0035 0.7263; 0.1647 0.2461 0.7260; 0.9975 0.1693 0.9797; 0.1605 0.4051 0.9708; 0.9975 0.4969 0.2373; 0.1685 0.7495 0.2256; 0.9899 0.6589 0.4800; 0.1540 0.9253 0.4721; 0.9958 0.4986 0.7191; 0.1663 0.7555 0.7244; 0.9988 0.6627 0.9795; 0.1536 0.9322 0.9887; 0.3341 0.0053 0.2290; 0.5057 0.2530 0.2363; 0.3323 0.1867 0.4706; 0.5141 0.4122 0.4886; 0.3344 0.0041 0.7236; 0.4997 0.2490 0.7202; 0.3227 0.1795 0.9902; 0.5120 0.4229 0.9713; 0.3311 0.4966 0.2266; 0.5009 0.7417 0.2256; 0.3320 0.6619 0.4859; 0.5118 0.9210 0.4707; 0.3315 0.4984 0.7253; 0.5022 0.7501 0.7246; 0.3310 0.6670 0.9738; 0.5031 0.9191 0.9909; 0.6721 0.0029 0.2378; 0.8330 0.2487 0.2331; 0.6703 0.1668 0.4863; 0.8329 0.4105 0.4802; 0.6673 0.9990 0.7189; 0.8362 0.2489 0.7255; 0.6769 0.1714 0.9731; 0.8246 0.4072 0.9793; 0.6696 0.4963 0.2345; 0.8334 0.7495 0.2381; 0.6792 0.6576 0.4803; 0.8353 0.9159 0.4842; 0.6722 0.4981 0.7244; 0.8338 0.7491 0.7183; 0.6743 0.6525 0.9794; 0.8453 0.9206 0.9752"}}, "run_times": ["one route's r²SCAN+rVV10 relaxations and elastic bands in our DFT code, with starts and steps from PET-MAD (96 atoms): 666 s on 8 vCPUs (AMD EPYC 9755).", "a search for paths with PET-MAD, and its r²SCAN+rVV10 saddles in our DFT code, 2 runs (96 atoms): 3,383 to 4,967 s each on 16 vCPUs (Intel Xeon 6975P-C, Intel Xeon Platinum 8259CL).", "r²SCAN+rVV10 single points in our DFT code, with a search for lower electronic states and Bader charges (96 atoms): 801 s on 8 vCPUs (AMD EPYC 9755).", "the phases, bands and saddle relaxed again in r²SCAN, in our DFT code, with steps from PET-MAD (96 atoms): 569 s on 8 vCPUs (AMD EPYC 9755).", "r²SCAN single points in our DFT code, with a search for lower electronic states (96 atoms): 344 s on 8 vCPUs (AMD EPYC 9755).", "the phases, bands and saddle relaxed again in PBEsol, in our DFT code, with steps from PET-MAD (96 atoms): 341 s on 8 vCPUs (AMD EPYC 9755).", "PBEsol single points in our DFT code, with a search for lower electronic states (96 atoms): 103 s on 8 vCPUs (AMD EPYC 9755).", "the phases, bands and saddle relaxed again in LDA, in our DFT code, with steps from PET-MAD (96 atoms): 398 s on 8 vCPUs (AMD EPYC 9755).", "LDA single points in our DFT code, with a search for lower electronic states (96 atoms): 63 s on 8 vCPUs (AMD EPYC 9755).", "HSE06 single points in our DFT code, with a search for lower electronic states (96 atoms): 37 s on one H100.", "r²SCAN+rVV10 single points in our DFT code, with a search for lower electronic states and Berry phases (96 atoms): 421 s on 8 vCPUs (AMD EPYC 9755).", "r²SCAN single points in our DFT code, with a search for lower electronic states and Berry phases (96 atoms): 533 s on 8 vCPUs (AMD EPYC 9755).", "PBEsol single points in our DFT code, with a search for lower electronic states and Berry phases (96 atoms): 136 s on 8 vCPUs (AMD EPYC 9755).", "LDA single points in our DFT code, with a search for lower electronic states and Berry phases (96 atoms): 110 s on 8 vCPUs (AMD EPYC 9755)."]}